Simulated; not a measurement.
{"fragment": "Ti(C6H6)2", "formula": "TiC12H12", "abbreviations": {"C6H6": "benzene, C6H6"}, "face": "C49-TiSi₂(021)", "about": "Part of a network of reactions for the thermal atomic layer deposition of TiSi2 on itself. The slab was cut from the crystal at rev-vdW-DF2's lattice (a = 3.537, b = 13.585, c = 3.572 Å), and is 8.6 Å thick, with its lowest 56% of atoms held and Si outermost. In rev-vdW-DF2 it had the lowest surface energy, by only 0.1%, of 34 endings of 9 low-index faces that aren't polar, each in its smallest cell, at chemical potentials midway between those of the film's equilibria with its two neighbouring solids. In rev-vdW-DF2's tests of this slab with Cl, CO and an adatom, a finer k-mesh than the energies' moved an energy of adsorption by up to 0.010 eV (0.7%), a wider cell (where the site was the same) by 0.01 eV (0.8%), and more held layers by 0.04 eV (3.3%), where the percentages are of those energies' mean size. By rev-vdW-DF2's static energies this ending would take up more Si even at the film's Si-poor limit, so a lone fragment here binds to a face that would probably be partly covered. The solid TiSi2 of a cycle's reactions is the usual form, against which this one's static energy is -0.015 eV an atom in rev-vdW-DF2. The film is taken to be this form of the crystal, though it may grow in another, or be amorphous.", "method": "Plane-wave PAW DFT. rev-vdW-DF2 made the structures and vibrations, from starts that learned potentials proposed, and r²SCAN+rVV10, optB88-vdW and RPBE are single points on those structures. optB88-vdW is close kin to rev-vdW-DF2, so their agreement shows little, and RPBE has no dispersion, so it binds large fragments too weakly. A star marks what is adsorbed. Each fragment is alone in its cell on a clean face, where a film that grows is crowded and rough. Energies are electronic, with no zero-point energy unless they say so. The slab is Ti42Si84, with its lowest 70 atoms held, in a cell of 1.90 nm² by 27.5 Å, with a dipole correction. Its k-mesh is 2×2 shifted for structures and 2×2 shifted for energies, which are extrapolated from a Gaussian smearing of 0.2 eV. Each energy had a search for lower electronic states. rev-vdW-DF2's also tested for a magnet, and the other methods have spin only where it found one. Free molecules and solids were relaxed in rev-vdW-DF2 too, in cells and meshes of their own, and each method has one cutoff for them and the slab. Atoms count as bonded within 1.22 times the sum of their covalent radii plus 0.1 Å, and hollows of different stacking aren't told apart. Wavenumbers are with the slab held still, so by the reduced mass the stretch of a bond to one of its atoms is too low, by up to about half where that atom is much the lighter.", "search": "The learned potential PET-MAD relaxed 112 starts, which were made by bringing the free molecule down onto the face, so a form that lies behind a barrier isn't among them. It then tried 96 changes to the lowest. Another learned potential relaxed 144 more starts. DFT relaxed 4 of the proposed structures. Its metal stayed off the slab. ", "known_errors": ["Against 9 binding energies of H, O and small molecules on Ru, Rh and Ir, derived from measurements, the mean absolute error was 0.33 eV (29% of the mean size) in rev-vdW-DF2, 0.49 (43%) in r²SCAN+rVV10, 0.33 (29%) in optB88-vdW and 0.29 (25%) in RPBE. In rev-vdW-DF2, all of them were too strong. RPBE's error is mostly that of NH₃ and two alkanes, which it binds too weakly or not at all. In rev-vdW-DF2, 7 differences between them of over 0.2 eV (0.61 on average) were 25% off, and 100% had the right sign. So rev-vdW-DF2 missed our pass mark (0.2 eV and 25%, with differences under 50% off and 85% right in sign). Trends between faces are barely tested. No measured case had a halogen, a precursor or a large ligand, or was on Mo or a compound.", "In all 26 whole reactions that were checked against tabulated enthalpies (of metal halides, carbonyls and RuO₄), all four methods put the way from the gaseous precursor to the film too far uphill, by a mean 1.6 to 1.9 eV a molecule (47% to 57% of the mean size). Their spread doesn't show this error, and how it's shared among the steps is unknown.", "A random 75 early fragments were searched again, about three times as hard and from another seed. In rev-vdW-DF2 that found a state over 0.1 eV lower (3% of a mean formation energy) in 6 of them, by at most 0.8 eV. The larger ones among them had had about 50 to 65 starts on PET-MAD, where later ones have 112."], "adsorption_energy_eV": {"reaction": "Ti(C6H6)2(g) → Ti(C6H6)2*", "rev-vdW-DF2": -0.89, "r²SCAN+rVV10": -0.98, "optB88-vdW": -1.01, "RPBE": 0.12, "range": "1.13 eV, 151% of their mean size (0.12 eV without RPBE)", "signs": "differ, but only by RPBE's"}, "formation_energy_eV": {"reaction": "Ti(solid) + 12 CH4(g) → Ti(C6H6)2* + 18 H2(g)", "rev-vdW-DF2": 11.72, "r²SCAN+rVV10": 13.33, "optB88-vdW": 11.5, "RPBE": 14.57, "range": "3.07 eV, 24% of their mean size (1.83 eV without RPBE)", "signs": "agree"}, "desorption": {"about": "Whole, by detailed balance with an ideal gas, assuming that every collision sticks with no barrier, on 15 sites a nm². It may react sooner. The adsorbate's atoms vibrate harmonically on a rigid slab, with imaginary modes and those under 50 cm⁻¹ raised to that, which understates the entropy of what is loosely bound.", "°C": [200, 300, 400], "rev-vdW-DF2_zero_point_change_on_adsorbing_eV": 0.05, "free_energy_of_adsorption_at_10_Pa_eV": {"rev-vdW-DF2": [0.44, 0.69, 0.95], "r²SCAN+rVV10": [0.35, 0.6, 0.86], "optB88-vdW": [0.31, 0.57, 0.83]}, "log10_rate_constant_per_s": {"rev-vdW-DF2": [8.4, 9.8, 10.8], "r²SCAN+rVV10": [7.4, 9.0, 10.1], "optB88-vdW": [7.1, 8.7, 9.9], "range": [1.3, 1.1, 0.9]}, "unbound_at_this_structure_or_too_weakly_bound_for_a_rate_in": ["RPBE"]}, "in_rev-vdW-DF2": {"bonded": "no bond to the slab", "bonds_to_the_slab_Å": "none, and the nearest contact is 2.89 Å", "own_bonds_Å": {"Ti1–C2": 2.3, "Ti1–C4": 2.26, "C2–C4": 1.42, "Ti1–C6": 2.25, "C4–C6": 1.43, "Ti1–C8": 2.31, "C6–C8": 1.42, "Ti1–C10": 2.33, "C8–C10": 1.41, "Ti1–C12": 2.31, "C2–C12": 1.41, "C10–C12": 1.43, "Ti1–C14": 2.24, "Ti1–C16": 2.31, "C14–C16": 1.42, "Ti1–C18": 2.33, "C16–C18": 1.41, "Ti1–C20": 2.31, "C18–C20": 1.43, "Ti1–C22": 2.3, "C20–C22": 1.41, "Ti1–C24": 2.26, "C14–C24": 1.43, "C22–C24": 1.42}, "bader_charge_e": 0.36, "bader_charges_e": {"Ti1": 1.45, "C2": -0.13, "C4": -0.13, "C6": -0.14, "C8": -0.13, "C10": -0.15, "C12": -0.16, "C14": -0.14, "C16": -0.14, "C18": -0.16, "C20": -0.16, "C22": -0.13, "C24": -0.13}, "work_function_eV": {"clean": 4.95, "with_it": 3.84}, "largest_move_of_a_slab_atom_Å": 0.07, "wavenumbers_cm-1": "23 35 39 41 58 70 81 84 147 237 284 291 365 374 378 394 399 407 410 581 590 592 596 610 619 713 723 777 785 787 800 835 847 853 872 894 906 952 953 974 977 994 996 1005 1015 1103 1113 1114 1118 1120 1126 1302 1306 1358 1362 1410 1412 1414 1416 1430 1446 1449 1473 3069 3076 3077 3079 3098 3101 3103 3105 3115 3120 3127 3131", "poses_and_their_eV_above_it_on_the_structures_mesh": [["no bond to the slab", 0.0], ["no bond to the slab", 0.03], ["no bond to the slab", 0.05]], "structure_Å": "Ti1 0.00 0.00 3.64; C2 -0.81 2.09 4.18; H3 -1.85 2.37 4.34; C4 -0.03 1.58 5.26; H5 -0.46 1.51 6.25; C6 1.32 1.17 5.04; H7 1.92 0.79 5.87; C8 1.90 1.31 3.75; H9 2.93 1.00 3.56; C10 1.12 1.80 2.68; H11 1.55 1.88 1.68; C12 -0.24 2.18 2.89; H13 -0.84 2.54 2.05; C14 0.41 -1.69 5.06; H15 1.13 -1.72 5.87; C16 0.76 -2.18 3.76; H17 1.76 -2.55 3.57; C18 -0.19 -2.13 2.72; H19 0.08 -2.50 1.73; C20 -1.50 -1.61 2.95; H21 -2.21 -1.57 2.12; C22 -1.87 -1.18 4.24; H23 -2.87 -0.79 4.42; C24 -0.92 -1.22 5.30; H25 -1.21 -0.88 6.29"}, "run_times": ["a search for a fragment's poses with the learned potential PET-MAD (151 atoms): 1,748 s on 16 vCPUs (Intel Xeon).", "relaxations with a learned potential, and not DFT (151 atoms): 20 s on one shared H100.", "rev-vdW-DF2 relaxation of a slab, 5 runs (126 to 151 atoms): 64 to 1,788 s each on 16 vCPUs (AMD EPYC).", "rev-vdW-DF2 single point on a slab, with a search for lower electronic states, 3 runs (126 to 151 atoms): 142 to 587 s each on 16 vCPUs (AMD EPYC, Intel Xeon).", "r²SCAN+rVV10 single point on a slab, with a search for lower electronic states, 2 runs (126 to 151 atoms): 318 to 450 s each on 16 vCPUs (Intel Xeon).", "optB88-vdW single point on a slab, with a search for lower electronic states, 2 runs (126 to 151 atoms): 65 to 140 s each on 16 vCPUs (AMD EPYC, Intel Xeon).", "RPBE single point on a slab, with a search for lower electronic states, 2 runs (126 to 151 atoms): 38 to 69 s each on 16 vCPUs (AMD EPYC, Intel Xeon).", "rev-vdW-DF2 force constants of an adsorbate by finite differences in the DFT code, 5 runs (151 atoms): 1,309 to 2,122 s each on 16 vCPUs (AMD EPYC, Intel Xeon)."]}